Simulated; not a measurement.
{"property": "how strain changes a hop's barrier", "host": "silicon", "formula": "Si", "defect": "an interstitial Ti", "symbol": "Ti_i", "method": "Plane-wave PAW DFT, in a supercell of 256 sites with one k-point away from Γ, Gaussian smearing of 0.01 eV and no symmetry, at 0 K and without vibrations, dispersion or spin–orbit coupling. The starts are the lowest form and the highest saddle of the lowest path for long-range travel that a search with elastic bands had found in r²SCAN, without strain and with an older build. r²SCAN relaxed the atoms to 0.005 eV/Å without strain, and to 0.01 at each strain of the series. The saddle, to twice those forces, came from a minimum-mode search that tested its curvature and order once but not its ends, and was mostly followed by relaxations across that mode and our own Newton steps along it. HSE06 and PBEsol each moved the atoms again, without strain. Each method has its own lattice and elastic constants, and its cutoff's middle is 450 eV in r²SCAN, 390 eV in HSE06 and 390 eV in PBEsol. Each relaxed cell was searched for lower electronic states, with an open shell's net spin held. A strained one starts from the unstrained structure and magnetic order, so another form may come lower under strain. Dipoles come from the stress less the perfect supercell's, averaged over the defect's own symmetry.", "known_error": "This kind missed its check against measurements. The main methods missed five measured migration volumes, all small, by 93% of their mean size on average. Only one was in a host with a gap, germanium, where r²SCAN has the right sign but over twice the size. No saddle's anisotropy was checked. A migration volume can depend on the supercell's size, mostly in oxides and Ge. In r²SCAN a larger supercell changed 13 of 77 migration volumes by over 10% and 0.5 Å³, with a median of 19% among those. Ten of them were among the 32 in oxides, and two among the five in Ge.", "definitions": "Strain and stress are positive in tension. The conventional cell's a lies along x and its b in the plane of x and y, and tensors are listed as xx, yy, zz, yz, xz and xy. The elastic dipole is minus the formation energy's slope in the strain, with the atoms' chemical potentials fixed. The relaxation volume is that energy's slope in the pressure, where 1 Å³ is 6.24 meV/GPa. It's the crystal's change of volume at a fixed number of sites. An atom's listed neighbours are only its nearest, and may leave out bonds that are over about a tenth longer. The barrier is the saddle's energy over the lowest form's, which needn't lie beside it, and leaves out the defect's formation. The migration dipole is the saddle's less the mean over the lowest form's orientations, and a positive migration volume means that pressure raises the barrier. Under biaxial strain the crystal is a film on the named plane with a free face, and under uniaxial stress a bar along the named direction with free sides, both by linear elasticity. Slopes are for the printed orientation under each equivalent plane or direction. The series takes at each sign the one that lowers the energy most, as if the defect could turn, and does so for the form and the saddle separately, so it gives the easiest copy of this hop, which needn't be enough for long-range travel. The barrier's slopes hold only while a strain splits the lowest form's orientations by less than kT.", "notes": ["This charge needn't be the stable one at a given Fermi level.", "The test that the saddle is of first order didn't settle."], "host_crystal": {"space_group": "Fd-3m", "a_b_c_Å": {"r²SCAN": [5.444, 5.444, 5.444], "HSE06": [5.439, 5.439, 5.439], "PBEsol": [5.432, 5.432, 5.432]}, "volume_per_atom_Å3": {"r²SCAN": 20.17, "HSE06": 20.11, "PBEsol": 20.04}, "bulk_modulus_GPa": {"r²SCAN": 97, "HSE06": 98, "PBEsol": 94}, "elastic_constants_in_r²SCAN_GPa": {"C11": 168, "C12": 61, "C44": 81}, "band_gap_eV": {"r²SCAN": 0.77, "HSE06": 1.14, "PBEsol": 0.47}, "gap_under_pressure_meV_per_GPa": {"r²SCAN": -17.7, "HSE06": -17.8, "PBEsol": -18.8}}, "lowest_form": {"charge": 0, "net_spin_μB": 2, "structure_in_r²SCAN": {"point_group_within_0.04_Å": "3m", "in_words": "One Ti lies between the sites, with 4 Si at 2.43 to 2.47 Å and 6 Si at 2.75 to 2.78 Å. The largest moments, in μB, are 1.03 on Ti.", "nearest_atoms_Å": ["Ti 0.00 0.00 0.00", "Si -1.40 -1.40 1.40", "Si 1.42 1.42 1.44", "Si 1.42 -1.44 -1.42", "Si -1.44 1.42 -1.42", "Si 0.01 0.01 -2.75", "Si 2.75 0.01 -0.01", "Si 0.01 2.75 -0.01", "Si 0.02 -2.78 -0.02", "Si -2.78 0.02 -0.02", "Si 0.02 0.02 2.78"]}, "Bader_charges_and_volumes_in_r²SCAN": "Ti +1.08 e and 11.2 Å³", "elastic_dipole_eV": {"r²SCAN": [3.3, 3.3, 3.3, 0.1, 0.1, -0.1], "HSE06": [3.4, 3.4, 3.4, 0.1, 0.1, -0.1], "PBEsol": [2.0, 2.0, 2.0, -0.1, -0.1, 0.1]}, "relaxation_volume_Å3": {"r²SCAN": 5.5, "HSE06": 5.6, "PBEsol": 3.4}}, "saddle": {"charge": 0, "net_spin_μB": 2, "structure_in_r²SCAN": {"point_group_within_0.04_Å": "2/m", "in_words": "One Ti lies between the sites, with 6 Si at 2.42 to 2.52 Å. The largest moments, in μB, are 1.19 on Ti.", "nearest_atoms_Å": ["Ti 0.00 0.00 0.00", "Si 0.64 -2.18 -0.82", "Si -0.64 2.18 0.82", "Si -2.18 0.64 -0.82", "Si 2.18 -0.64 0.82", "Si -0.78 -0.78 -2.26", "Si 0.78 0.78 2.26"]}, "elastic_dipole_eV": {"r²SCAN": [8.4, 8.4, 11.6, 5.4, 5.4, 1.7], "HSE06": [8.7, 8.7, 11.7, 5.5, 5.5, 1.8], "PBEsol": [7.0, 7.0, 9.9, 4.8, 4.8, 1.2]}, "relaxation_volume_Å3": {"r²SCAN": 15.7, "HSE06": 15.9, "PBEsol": 13.6}}, "hop": {"largest_moves_between_its_ends": "Ti by (-1.4, -1.4, 1.4) Å", "barrier_eV": {"r²SCAN": 1.82, "HSE06": 1.76, "PBEsol": 1.98}, "migration_dipole_eV": {"r²SCAN": [5.1, 5.1, 8.3, 5.4, 5.4, 1.7], "HSE06": [5.3, 5.3, 8.3, 5.5, 5.5, 1.8], "PBEsol": [5.0, 5.0, 7.9, 4.8, 4.8, 1.2]}, "migration_volume_Å3": {"r²SCAN": 10.2, "HSE06": 10.3, "PBEsol": 10.2}, "slopes_of_the_barrier": {"meV_per_%_of_biaxial_strain": {"(0 0 1)": {"r²SCAN": -41, "HSE06": -43, "PBEsol": -37}, "(0 1 0), (1 0 0)": {"r²SCAN": -96, "HSE06": -97, "PBEsol": -89}}, "meV_per_%_of_strain_under_uniaxial_stress": {"[1 1 0]": {"r²SCAN": -38, "HSE06": -39, "PBEsol": -30}, "[1 -1 0]": {"r²SCAN": -1, "HSE06": -1, "PBEsol": -4}, "[1 0 -1], [0 1 -1]": {"r²SCAN": 12, "HSE06": 13, "PBEsol": 10}, "[0 1 1], [1 0 1]": {"r²SCAN": -103, "HSE06": -104, "PBEsol": -93}}}, "classical_rates_with_an_assumed_prefactor_of_1e13_per_s": {"at_400_°C": {"log10_of_hops_per_s": {"r²SCAN": -0.6, "HSE06": -0.2, "PBEsol": -1.8}, "factor_at_1_GPa_of_pressure": {"r²SCAN": 0.33, "HSE06": 0.33, "PBEsol": 0.33}, "range_of_the_methods_in_decades": 1.6}, "at_1000_°C": {"log10_of_hops_per_s": {"r²SCAN": 5.8, "HSE06": 6.0, "PBEsol": 5.2}, "factor_at_1_GPa_of_pressure": {"r²SCAN": 0.56, "HSE06": 0.56, "PBEsol": 0.56}, "range_of_the_methods_in_decades": 0.9}}}, "agreement_of_the_methods": "Each of the defect's volumes and slopes has 3 methods. Of the 8 that aren't close to zero, they agree on every sign, and their range is a median 14% of the largest size.", "series_in_r²SCAN": {"hydrostatic_pressure": {"volume_change_%": [-1.5, 0.0, 1.5], "pressure_GPa": [1.5, 0.0, -1.4], "lowest_form": {"change_in_formation_energy_meV": [52, 0, -49], "mean_distance_from_Ti_to_its_4_nearest_Si_Å": [2.45, 2.458, 2.467]}, "saddle": {"change_in_formation_energy_meV": [144, 0, -141], "mean_distance_from_Ti_to_its_6_nearest_Si_Å": [2.441, 2.451, 2.462]}, "barrier_eV": [1.912, 1.819, 1.727]}, "biaxial_strain_on_(0 0 1)_unless_another_is_named": {"strain_%": [-2.0, -1.0, 0.0, 1.0, 2.0], "stress_GPa": [-3.91, -1.9, 0.0, 1.78, 3.46], "volume_change_per_unit_strain": 1.27, "lowest_form": {"change_in_formation_energy_meV": [28, 16, 0, -88, -196], "mean_distance_from_Ti_to_its_4_nearest_Si_Å": [2.445, 2.451, 2.458, 2.466, 2.475]}, "saddle": {"plane": ["(0 0 1)", "(0 0 1)", null, "(0 1 0)", "(0 1 0)"], "change_in_formation_energy_meV": [143, 78, 0, -153, -328], "mean_distance_from_Ti_to_its_6_nearest_Si_Å": [2.437, 2.445, 2.451, 2.46, 2.47]}, "barrier_eV": [1.935, 1.881, 1.819, 1.754, 1.688]}, "uniaxial_stress_along_[1 1 0]_unless_another_is_named": {"strain_%": [-1.0, 0.0, 1.0], "stress_GPa": [-1.76, 0.0, 1.69], "volume_change_per_unit_strain": 0.59, "lowest_form": {"direction": ["[1 1 0]", null, "[1 -1 0]"], "change_in_formation_energy_meV": [7, 0, -44], "mean_distance_from_Ti_to_its_4_nearest_Si_Å": [2.455, 2.458, 2.463]}, "saddle": {"direction": ["[1 0 -1]", null, "[0 1 1]"], "change_in_formation_energy_meV": [-6, 0, -129], "mean_distance_from_Ti_to_its_6_nearest_Si_Å": [2.451, 2.451, 2.46]}, "barrier_eV": [1.806, 1.819, 1.734]}}, "run_times": ["r²SCAN relaxation and search for lower states of the perfect supercell, in the DFT code (256 atoms): 158 s on 16 vCPUs (AMD EPYC).", "r²SCAN relaxation and search for lower states, in the DFT code, 2 runs (257 atoms): 317 to 798 s each on 16 vCPUs (AMD EPYC).", "r²SCAN relaxations and searches for lower states under strain of the perfect supercell, in the DFT code, 7 runs (256 atoms): 170 to 340 s each on 16 vCPUs (AMD EPYC).", "r²SCAN relaxations and searches for lower states under strain, in the DFT code (257 atoms): 3,762 s on 16 vCPUs (AMD EPYC).", "r²SCAN saddle search and search for lower states, in the DFT code (257 atoms): 3,974 s on 16 vCPUs (AMD EPYC).", "r²SCAN saddle searches and searches for lower states under strain, in the DFT code (257 atoms): 3,002 s on 16 vCPUs (AMD EPYC).", "HSE06 relaxation and search for lower states of the perfect supercell, in the DFT code (256 atoms): 30 s on one H200.", "HSE06 relaxation and search for lower states, in the DFT code (257 atoms): 55 s on one H200.", "HSE06 saddle search and search for lower states, in the DFT code (257 atoms): 56 s on one H200.", "PBEsol relaxation and search for lower states of the perfect supercell, in the DFT code (256 atoms): 60 s on 16 vCPUs (AMD EPYC).", "PBEsol relaxation and search for lower states, in the DFT code (257 atoms): 246 s on 16 vCPUs (AMD EPYC).", "PBEsol saddle search and search for lower states, in the DFT code (257 atoms): 230 s on 16 vCPUs (AMD EPYC)."]}